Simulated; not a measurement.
{"formula": "Pd8In2Sn", "space_group": "Immm", "property": "optical response and colour of a metal", "method": {"name": "r²SCAN", "program": "dft", "known_error": "In our tests on 21 metals, its reflectance near 633 nm missed the measured one by 4 percentage points in the median, but by 19 to 28 in copper, TiN and AuAl₂, and in an earlier test by 38 in VN."}, "notes": ["The spectrum is that of independent particles, without local fields or spin–orbit coupling. The free electrons' damping isn't calculated, but taken as 0.1 eV. The transitions between bands are smeared by 0.1 eV, and their lifetimes, which would smooth peaks and dips, are left out.", "A reflectance is a flat surface's at normal incidence, and the colour is that of its mirror reflection in daylight. They and ε are means over polarisations. The film is free-standing and has that mean ε, and the sunlight is AM1.5G. The sphere is far smaller than the wavelength, and a value for a range is a mean over photon energy.", "The lowest plasmon is taken as the first energy at which ε₁ rises through zero with an ε₂ under 2, or under 5 if that zero is sharp."], "values": {"unscreened_plasma_energy_of_free_electrons_eV": 5.53, "least_unscreened_plasma_energy_over_polarisations_eV": 5.17, "polarisation_of_plasmon_and_onset": "along b", "lowest_plasmon_eV": null, "interband_onset_eV": null, "reflectance_percent": {"450 nm": 57, "550 nm": 61, "633 nm": 61, "650 nm": 61}, "permittivity_at_633_nm": {"ε1": -6.9, "ε2": 19}, "interband_ε2": {"0.5 eV": 41, "0.75 eV": 29, "1 eV": 25, "1.25 eV": 26, "1.5 eV": 23, "2 eV": 18, "3 eV": 8.7, "5 eV": 5.3}, "plasmonic_quality_−ε1/ε2_at_633_nm": 0.37, "colour_CIELAB": {"L*": 82, "a*": -1, "b*": 3, "C*": 3}, "sunlight_absorbed_by_an_opaque_piece_percent": 35, "daylight_through_a_10_nm_film_percent": 26, "width_of_hyperbolic_range_eV": 0.0, "absorption_of_a_small_sphere_in_water_um2_per_um3": {"400 to 700 nm": 21, "700 to 1350 nm": 5.2}, "mean_interband_ε2_from_800_to_2500_nm": 27}, "structure": {"cell": {"a": 4.102, "b": 7.428, "c": 12.226}, "sites": [["Pd", "4g", 0, 0.2584, 0], ["Pd", "4i", 0, 0, 0.166], ["Pd", "8l", 0, 0.2462, 0.3364], ["In", "4j", 0.5, 0, 0.3335], ["Sn", "2b", 0, 0.5, 0.5]], "relaxed_in": "r²SCAN", "starting_structure": "a calculated one from the Alexandria database"}, "ground_state": {"method": "r²SCAN", "program": "dft", "energy_above_hull_meV_per_atom": 58, "magnetic_order": "none"}, "notes_on_the_results": {"notes": ["The free electrons' plasma energy is 5.53 eV (5.2 along a, 6.2 along b and 5.2 along c). The plasmon is given for light polarised along b, where the crystal conducts best. That polarisation's ε₁ first rises through zero at 7.71 eV, but with an ε₂ of 3.2 that is too damped to count as a plasmon. With such a loss a zero counts only if its width is under a fifth of its energy, and this one's width is more than that energy. That polarisation has no plasmon up to 24 eV.", "For light polarised along b, the ε₂ of the transitions between bands is already over 1 at 0.3 eV, the lowest energy that is looked at, so no onset is given.", "The absorption of a small sphere of it in water has no strong, clear peak between 0.5 and 5 eV, but rises to 75 μm² per μm³ by 5 eV. The sphere's plasmon needs ε₁ near −3.5 and a small ε₂.", "From 6.40 eV to 7.71 eV, ε₁ is negative for one polarisation and positive for another. But to count as hyperbolic it has to be larger in size than ε₂ in both, and no such range is 0.05 eV wide. Within that stretch it comes nearest at 7.15 eV, where ε is 0.26 + 3.4i along a, −0.30 + 3.7i along b and 0.28 + 3.4i along c."]}, "run_times": {"this_property": ["r²SCAN single point with independent-particle optics (11 atoms, 324 k-points, 162-point k-mesh for the optics, 190 bands, k·p interpolation between the k-points): 4.7 min on 4 vCPUs (Intel Xeon)."]}}